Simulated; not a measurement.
{"formula": "PbF2", "space_group": "Fm-3m", "property": "relaxed structure and formation energy", "method": {"name": "r²SCAN", "program": "dft", "known_error": "On oxides and halides in our tests, it missed measured formation enthalpies by 0.07 eV per atom and volumes by 1% on average. Its competing phases and elements may have used one too. Put on one zero, their energies agreed within 0.13 meV per atom in nine of ten, but about one magnetic run in fifty ended in another state."}, "notes": ["A learned potential took the relaxation's first steps, and DFT finished it. No distortion of lower symmetry was looked for, except any that an order of spins or orbitals brings, so the crystal may be unstable against one.", "The values with spin–orbit coupling rest on a further run, with no atom moved. All the others leave it out. In our tests on four compounds of Pb, formation energies lay 0.12 eV per atom below measured enthalpies on average without the coupling, and 0.03 below with it.", "The hull is built from a list of measured and predicted phases of these elements, in the same method. Most of those were relaxed by a learned potential and then loosely by DFT, which in a few left the potential's cell as it was.", "Without spin–orbit coupling, which lowers free atoms of Tl, Pb, Bi and Po, the cohesive energy is too high.", "The formation energy is relative to fcc Pb and F₂ molecules.", "Without spin–orbit coupling, the gap in r²SCAN of a halide of Tl or Pb is typically about 10% too narrow.", "With spin–orbit coupling a gap in r²SCAN is usually too narrow, so it needn't be nearer the real one than the gap without."], "values": {"formation_energy_eV_per_atom": -2.557, "energy_above_hull_meV_per_atom": 0, "cohesive_energy_eV_per_atom": 4.08, "band_gap_eV": 4.93, "gap_is_direct": false, "least_direct_gap_eV": 5.07, "density_g_per_cm3": 7.84, "volume_Å3_per_atom": 17.3, "magnetic_order": "none", "formation_energy_with_spin_orbit_eV_per_atom": -2.428, "band_gap_with_spin_orbit_eV": 4.52, "least_direct_gap_with_spin_orbit_eV": 4.66, "dimensions_of_bonding": 3, "is_polar": false, "nearest_neighbours_Å": {"Pb–F": 2.56}, "neighbours": {"Pb": "8 F at 2.56 Å [PbF₈ cube]", "F": "4 Pb at 2.56 Å"}, "lowest_mixture_of_other_formulas": [{"formula": "Pb3F7", "space_group": "P-1", "share_of_atoms": 0.606, "formation_energy_eV_per_atom": -2.471, "structure_is_by_analogy": true}, {"formula": "Pb5F8", "space_group": "Cm", "share_of_atoms": 0.394, "formation_energy_eV_per_atom": -2.193, "structure_is_from": "the Materials Project"}], "energy_above_that_mixture_meV_per_atom": -196}, "measured": ["Measured at an unlisted temperature: a = 5.940 Å (Achary and Tyagi, Powder Diffraction, 2005; COD 9014557). The relaxed volume is 1.0% smaller.", "The measured band gap is 5.84 eV, a direct gap, at 298 K, from the exciton line shape, taken here to be of the form with space group Fm-3m (Findley et al., Physical Review B, 1983).", "The measured bulk modulus is 63 GPa, at 296 K, from adiabatic elastic data (assessed by Varotsos, arXiv:1705.03747, 2017).", "The measured hardness is 1.33 GPa, a Vickers hardness, on the (111) face, on a single crystal (quoted by Buchinskaya et al., Crystallography Reports, 2025).", "The measured pressure of the first change of structure is about 0.5 GPa, to the orthorhombic cotunnite type, by Raman spectroscopy (quoted by Ehm et al., arXiv:cond-mat/0209082, 2002).", "The measured melting point is 1098 K (quoted by Buchinskaya et al., 2024).", "The measured linear thermal expansion is 28.5 × 10⁻⁶/K, at 300 K, on a single crystal (Popov et al., Ionics, 2017).", "The measured thermal conductivity of the lattice is 1.4 W/(m K), at 300 K, on a single crystal (Popov et al., Ionics, 2017).", "The measured highest Raman-active phonon that isn't an LO mode is 257 cm⁻¹, by Raman scattering, on a crystal (Krishnamurthy and Soots, Canadian Journal of Physics, 1970).", "The measured refractive index is 1.761, for light of 632.8 nm, on a single crystal (quoted by Buchinskaya et al., Crystallography Reports, 2025).", "The measured elastic constants are C₁₁ = 96.1 GPa and C₁₂ = 47.1 GPa, at room temperature (quoted by Erk et al., Physical Chemistry Chemical Physics, 2011).", "The measured elastic constant C₄₄ is 20.8 GPa, at room temperature, on a single crystal (Jamieson et al., Journal of Geophysical Research, 1986).", "A measured gap includes the effects of vibrations and of spin–orbit coupling, which usually narrow it, and an optical one is lower again by the exciton's binding. Where the gap is indirect, a value that isn't said to be direct or indirect may be the lowest direct gap.", "Measured: band gap 5.0 eV (CaF2 type, approximate).", "Measured: band gap 5.0 eV (cubic).", "Measured on PbF2 (phase not stated): cohesive energy 3.51 eV per atom (heats of formation).", "Measured: density 7658 kg/m³ (cubic, fluorite type (C1)).", "Measured: density 7.79 g/cm³ (fluorite, single crystal, 300 K, X-ray density).", "Measured: density 7.79 g/cm³ (fluorite, 300 K, X-ray density).", "Measured: formation enthalpy -676.13 kJ/mol (beta).", "Measured: formation enthalpy -675.99 kJ/mol, or -2.3354 eV/atom (beta, 298.15 K).", "Measured: formation enthalpy -675.99 kJ/mol (β, 298.15 K).", "Measured: volume 17.46 Å³/atom (diffraction).", "Measured: volume 17.38 Å³/atom (diffraction)."], "structure": {"cell": {"a": 5.921}, "sites": [["Pb", "4a", 0, 0, 0], ["F", "8c", 0.25, 0.25, 0.25]], "relaxed_in": "r²SCAN", "before_relaxation": {"source": "a measured one from the Crystallography Open Database", "space_group": "Fm-3m", "cell": {"a": 5.94}, "sites": [["Pb", "4a", 0, 0, 0], ["F", "8c", 0.25, 0.25, 0.25]]}}, "notes_on_the_results": {"notes": ["Through its 8 F, Pb shares edges with 12 Pb.", "Another structure of this formula, a measured one (COD 2310346) in space group Pnma, is level with the crystal, and its volume is about 8% smaller.", "The relaxed crystal is itself among the listed phases, one from the Materials Project, and the Materials Project or the COD lists a sample in its space group.", "No moments survive from a start with parallel spins.", "The band gap is indirect, from W to X. The least direct gap lies at X."]}, "run_times": {"relaxation_and_ground_state": ["r²SCAN single point, 2 runs (3 atoms): 5 s (5×5×5 k-mesh) and 6 s (6×6×6 k-mesh, spin-polarised) on 4 vCPUs (AMD EPYC).", "r²SCAN relaxation, 2 runs (3 atoms): 5 s (9×9×9 k-mesh, 2 steps) and 6 s (6×6×6 k-mesh, 5 steps) on 4 vCPUs (AMD EPYC).", "r²SCAN single point with band energies, 2 runs (3 atoms, 6×6×6 k-mesh): 4 s (bands at 47 k-points) and 4 s (bands at 9 k-points) on 4 vCPUs (AMD EPYC).", "r²SCAN+SOC single point with band energies, 2 runs (3 atoms, 5×5×5 k-mesh): 6 s (bands at 9 k-points) and 6 s (with a search for the band edges over many further k-points) on 4 vCPUs (AMD EPYC).", "Together these used 2.8 vCPU-minutes."]}}